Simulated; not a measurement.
{"material": "A free film of polar orthorhombic (Pca2₁) ZrO2 with (101) faces, 8 layers of cations thick, in a 1×2 cell, at its crystal's own lattice, with 1 × (O²⁻ added on the polarisation's positive face and O²⁻ taken off on its negative one) in the cell", "series": ["A free film of a compound in the phase polar orthorhombic (Pca2₁) with (101) faces, 8 layers of cations thick, in a 1×2 cell, at its crystal's own lattice, with 1 × (O²⁻ added on the polarisation's positive face and O²⁻ taken off on its negative one) in the cell. What changes is the compound.", "A free film of polar orthorhombic (Pca2₁) ZrO2 with (101) faces, in a 1×2 cell, at its crystal's own lattice, with 1 × (O²⁻ added on the polarisation's positive face and O²⁻ taken off on its negative one) in the cell. What changes is the thickness.", "A free film of polar orthorhombic (Pca2₁) ZrO2 with (101) faces, 8 layers of cations thick, in a 1×2 cell, at its crystal's own lattice. What changes is what cancels the polarisation's bound charge."], "method": "Plane-wave PAW DFT in VASP 6.6.1, with static nuclei and a 600 eV cutoff, on a neutral periodic film of Zr32O64 with 14 Å of vacuum and a dipole correction. It was cut from the crystal's r²SCAN+rVV10 structure (indexed on a cell of 5.273, 5.062 and 5.085 Å at 90.0°, 90.0° and 90.0°), with a face of 5.062 × 14.651 Å at 90.0°. Energies are on a 2×1 k-mesh that is shifted off Γ. Levels are on a 2×1 one with Γ, which can miss a band's edge, and so are HSE06's energies, as differences from r²SCAN+rVV10's. One-shot HSE06 is HSE06's energy and levels on r²SCAN+rVV10's orbitals, without self-consistency. There is no vibrational energy, substrate or electrode. The learned potential PET-MAD, with an electrostatic term of ours, relaxed 738 arrangements of a face on 1 cut of the crystal, with the inside held, and then 30 whole films. It also relaxed 9 starts made from the forms that like films take at another thickness or strain, in a smaller cell or in a like compound. With steps from PET-MAD, r²SCAN+rVV10 relaxed 6 structures, and this is the lowest that keeps the phase. The others ended +0.01, +0.07, +0.08, +0.12 and +0.12 eV from it. No larger cell was searched, and no other phase unless this film or a like one fell into it. Its cations were cut only as they can be in the face's smallest cell. Every atom was free, with no symmetry. The other functionals' values are single points on that structure and on its crystal's. By our own marks, a film keeps its phase if at most a twentieth of its middle layers' bonds break, as few are new, and as vectors they lie within 0.35 Å of the crystal's on average. A bond that moves by over 1.2 Å counts as broken.", "known_errors": ["We have no measured energy for this sort of ending.", "The crystals' ionisation energies in HSE06, one-shot or self-consistent, against 9 from photoemission on oxides and GaN: 7% off on average (our mark is 10%), and 3 are too large in size; the changes between them are 71% off (mark 50%), and 24 of 27 go the right way. This missed our marks.", "A search with twice the effort, from another seed, found a lower form, by over 0.02 J/m², in 3 of 34 films with an ending or moved ions that keep their phase. The largest gain was 0.09 J/m², or 8% of their mean surface energy.", "The records give the forms so found, but a film with no such start may have missed as much.", "In PBEsol, Quantum ESPRESSO's energies for each area differ from VASP's by 1.1% on average, in 82 of our bare films.", "On average over the 319 of our bare ZrO2 films that had both, one-shot HSE06 differs from self-consistent HSE06 by 0.2% in the energy for each area, +0.05 eV (+0.6%) in the ionisation energy and +0.12 eV (+2.4%) in the gap."], "doubts": ["Some of these results are doubtful; see the notes after them."], "thickness_at_the_crystal's_density_nm": 1.46, "r²SCAN+rVV10_phase": "Of the 162 bonds that its middle has as cut, it has broken 3, and it has made 2 new. As vectors they lie 0.19 Å from the crystal's. The coordination there is 6.8. So it keeps its phase.", "energies": {"about": "The film's energy over that of its crystal, for the area of its two faces, so it's their mean.", "surface_energy_J_per_m2": {"r²SCAN+rVV10": 1.955, "r²SCAN": 1.719, "PBEsol": 1.618, "LDA": 1.864, "one-shot HSE06": 1.62, "spread_as_percent_of_the_main_value": 17}, "the_compound's_usual_phase": "monoclinic (P2₁/c)", "the_film's_energy_over_that_phase's_crystal_meV_per_cation": {"r²SCAN+rVV10": 600.3, "r²SCAN": 547.4, "PBEsol": 520.3, "LDA": 579.3, "one-shot HSE06": 531.1}, "its_own_crystal's_part_of_that_meV_per_cation": {"r²SCAN+rVV10": 34.8, "r²SCAN": 50.0, "PBEsol": 52.3, "LDA": 40.1, "one-shot HSE06": 62.4}, "energy_of_the_change_from_the_bare_film_eV": {"for": "each pair of charges", "r²SCAN+rVV10": -1.742, "r²SCAN": -1.683, "PBEsol": -1.537, "LDA": -1.473, "one-shot HSE06": -1.482, "methods_agree_on_the_sign": "yes"}}, "r²SCAN+rVV10_stress": {"about": "The film's stress beyond its crystal's, as the mean of its two faces. It's positive where a face would shrink, and x is along the cell's first axis.", "surface_stress_N_per_m": {"xx": -1.14, "yy": 4.69, "xy": 0.03}}, "r²SCAN+rVV10_polarisation": {"the_crystal's_bound_charge_by_formal_charges": "1.82 e on each face of the cell (39 μC/cm²), positive on the bottom", "opposite_charge_of_the_moved_ions_e": 2, "cations'_mean_shift_against_the_anions_along_x_y_and_the_normal_A": {"in_the_crystal": [0.0, -0.201, -0.208], "in_the_film's_middle": [-0.013, -0.23, -0.223]}, "about_that_shift": "The film's is the crystal's, plus the mean change in each middle cation's offset from the centre of the 8 anions that are its nearest in the unstrained crystal.", "that_shift_in_the_middle_along_the_crystal's_as_percent_of_it": 111}, "levels_eV": {"the_top's_vacuum_over_the_bottom's": {"r²SCAN+rVV10": -0.23, "r²SCAN": -0.23, "PBEsol": -0.2, "LDA": -0.19}, "about_the_edges": "Against the vacuum beside each face. The film's own edges are its last filled and first empty levels, wherever in the film they lie. The crystal's edges are those of the bulk, placed by the mean potential at the middle layers' cations, so they leave out surface states and confinement.", "the_film's_own_edges": {"r²SCAN+rVV10": {"top": {"ionisation_energy": 6.02, "electron_affinity": 2.39}, "bottom": {"ionisation_energy": 6.24, "electron_affinity": 2.62}, "gap": 3.63}, "one-shot HSE06": {"top": {"ionisation_energy": 6.78, "electron_affinity": 1.95}, "bottom": {"ionisation_energy": 7.0, "electron_affinity": 2.18}, "gap": 4.82}}, "the_crystal's_edges": {"r²SCAN+rVV10": {"top": {"ionisation_energy": 6.45, "electron_affinity": 2.06}, "bottom": {"ionisation_energy": 6.67, "electron_affinity": 2.29}, "gap": 4.38}, "one-shot HSE06": {"top": {"ionisation_energy": 7.19, "electron_affinity": 1.59}, "bottom": {"ionisation_energy": 7.42, "electron_affinity": 1.81}, "gap": 5.6}}, "change_in_the_crystal's_ionisation_energy_from_the_bare_film_as_the_faces'_mean": {"r²SCAN+rVV10": -0.23, "one-shot HSE06": -0.23, "methods_agree_on_the_sign": "yes"}}, "r²SCAN+rVV10_structure": {"about": "Coordinations are Hoppe's effective ones, with their weighted bond lengths. An anion's charge is Bader's, with its hydrogens'. A face's anions are those down to 1.2 Å under its outer layer of cations.", "space_group_within_0.05_A": "P1", "its_cut_leaves_two_like_faces": false, "the_crystal": {"coordination": 6.8, "bond_A": 2.148, "bader_charge_e": 2.68, "anions": ["8 O on 3 cations at 2.12 Å, -1.33 e", "8 O on 4 cations at 2.19 Å, -1.35 e"]}, "layers_of_cations_from_the_top": {"coordination": [4.9, 6.2, 6.7, 6.8, 6.8, 6.9, 6.3, 4.8], "bond_A": [2.073, 2.13, 2.148, 2.151, 2.149, 2.157, 2.141, 2.059], "bader_charge_e": [2.6, 2.67, 2.68, 2.68, 2.68, 2.67, 2.65, 2.59]}, "spacings_between_them_A": [1.682, 1.891, 1.829, 1.83, 1.757, 1.922, 1.614], "their_changes_from_the_crystal's_percent": [-8.1, 3.3, -0.1, 0.0, -4.0, 5.0, -11.8], "each_face's_anions_and_any_foreign_ones_inside": {"top": ["3 O on 2 cations at 2.03 Å, -1.28 e", "6 O on 3 cations at 2.14 Å, -1.32 e"], "bottom": ["4 O on 2 cations at 2.01 Å, -1.27 e", "5 O on 3 cations at 2.15 Å, -1.32 e"]}, "cell_A": [[5.062, 0.0, 0.0], [0.0, 14.651, 0.0], [0.0, 0.0, 28.6]], "fractional_positions": {"O": "0.8716 0.4830 0.7554; 0.6741 0.0001 0.7392; 0.5004 0.2408 0.7317; 0.5784 0.7350 0.7278; 0.0826 0.8065 0.7236; 0.9789 0.2650 0.7202; 0.4459 0.4971 0.7171; 0.0999 0.1006 0.6923; 0.0478 0.6139 0.6879; 0.4585 0.8715 0.6629; 0.4487 0.3620 0.6621; 0.9259 0.4188 0.6617; 0.5490 0.1229 0.6593; 0.5178 0.6257 0.6572; 0.9351 0.9230 0.6568; 0.9244 0.7468 0.6276; 0.9385 0.2382 0.6244; 0.5403 0.4928 0.5994; 0.5466 0.9942 0.5958; 0.0621 0.5555 0.5945; 0.0748 0.0529 0.5942; 0.4698 0.2496 0.5940; 0.4569 0.7560 0.5931; 0.0784 0.3744 0.5651; 0.0727 0.8733 0.5594; 0.4622 0.6239 0.5346; 0.9213 0.6915 0.5333; 0.4570 0.1222 0.5331; 0.9269 0.1851 0.5311; 0.5481 0.3807 0.5311; 0.5393 0.8804 0.5269; 0.9243 0.0037 0.4971; 0.9376 0.5023 0.4967; 0.5374 0.2532 0.4717; 0.0837 0.3237 0.4716; 0.4661 0.5090 0.4692; 0.5482 0.7520 0.4665; 0.4562 0.0101 0.4648; 0.0756 0.8183 0.4632; 0.1052 0.6406 0.4446; 0.0763 0.1365 0.4371; 0.4527 0.3854 0.4087; 0.5368 0.1421 0.4036; 0.4650 0.8811 0.4030; 0.5817 0.6254 0.4024; 0.9110 0.9598 0.4011; 0.9128 0.4571 0.4001; 0.8837 0.2780 0.3876; 0.1125 0.6284 0.3566; 0.0462 0.8058 0.3532; 0.5380 0.7507 0.3432; 0.5104 0.0165 0.3417; 0.0938 0.1072 0.3412; 0.4147 0.2760 0.3409; 0.4397 0.4920 0.3398; 0.8823 0.4904 0.3012; 0.8912 0.2844 0.3008; 0.9381 0.9530 0.2915; 0.4214 0.8810 0.2813; 0.5367 0.1474 0.2808; 0.9021 0.6998 0.2776; 0.4227 0.6271 0.2735; 0.3383 0.3820 0.2539; 0.0988 0.1342 0.2446", "Zr": "0.7145 0.6005 0.7230; 0.7226 0.3787 0.7207; 0.7466 0.1332 0.7206; 0.7469 0.8684 0.7160; 0.2559 0.2376 0.6704; 0.2576 0.7400 0.6692; 0.2588 0.5003 0.6548; 0.2628 0.0010 0.6507; 0.7311 0.3614 0.6009; 0.7342 0.8628 0.5972; 0.7286 0.6339 0.5930; 0.7328 0.1319 0.5896; 0.2697 0.4924 0.5370; 0.2686 0.9919 0.5331; 0.2684 0.2604 0.5299; 0.2687 0.7597 0.5249; 0.7384 0.6229 0.4734; 0.7289 0.1232 0.4713; 0.7324 0.3883 0.4639; 0.7347 0.8905 0.4602; 0.2595 0.2559 0.4114; 0.2617 0.5243 0.4062; 0.2812 0.7460 0.4051; 0.2621 0.0220 0.4005; 0.7229 0.3805 0.3466; 0.7290 0.1617 0.3401; 0.7116 0.8897 0.3378; 0.7379 0.6249 0.3298; 0.2428 0.7565 0.2931; 0.2515 0.0302 0.2823; 0.2492 0.5035 0.2793; 0.2451 0.2485 0.2738"}}, "notes_on_the_results": {"doubts": ["The bare film that its change counts from is only metastable, 0.24 J/m² over one that has left the phase, in r²SCAN+rVV10."]}, "run_times": ["a crystal's r²SCAN+rVV10 relaxation in VASP, with steps from PET-MAD, 10 runs (12 to 24 atoms): 274 to 1,537 s each on 16 vCPUs (AMD EPYC, Intel Xeon).", "a search of the faces with the learned potential PET-MAD, 5 runs (48 to 96 atoms): 233 to 1,086 s each on 16 vCPUs (AMD EPYC, Intel Xeon).", "a film's r²SCAN+rVV10 relaxation in VASP, with steps from PET-MAD, 6 runs (96 atoms): 816 to 1,665 s each on 32 vCPUs (AMD EPYC, Intel Xeon).", "relaxations with the learned potential PET-MAD, 7 runs (48 to 96 atoms): 41 to 98 s each on 8 vCPUs (AMD EPYC, Intel Xeon).", "a film's single points in VASP, in r²SCAN+rVV10, r²SCAN, PBEsol and the LDA, with Bader's charges by critic2 (96 atoms): 1,870 s on 32 vCPUs (AMD EPYC).", "a film's one-shot HSE06 single point in VASP, after one in r²SCAN+rVV10 (96 atoms): 3,253 s on 32 vCPUs (AMD EPYC).", "a crystal's single points in VASP, in r²SCAN+rVV10, r²SCAN, PBEsol and the LDA, with Bader's charges by critic2, 3 runs (12 to 24 atoms): 179 to 388 s each on 16 vCPUs (AMD EPYC).", "a crystal's one-shot HSE06 single point in VASP, after one in r²SCAN+rVV10 (24 atoms): 204 s on 16 vCPUs (AMD EPYC).", "a crystal's one-shot HSE06 single point in VASP, after one in r²SCAN+rVV10, 3 runs (12 atoms): 143 to 197 s each on 8 vCPUs (AMD EPYC, Intel Xeon).", "a film's r²SCAN+rVV10 relaxation in VASP, with steps from PET-MAD, 9 runs (48 atoms): 327 to 2,246 s each on 16 vCPUs (AMD EPYC, Intel Xeon).", "a film's single points in VASP, in r²SCAN+rVV10, r²SCAN, PBEsol and the LDA, with Bader's charges by critic2 (48 atoms): 730 s on 16 vCPUs (AMD EPYC).", "a film's one-shot HSE06 single point in VASP, after one in r²SCAN+rVV10 (48 atoms): 880 s on 16 vCPUs (AMD EPYC).", "a film's HSE06 single point in VASP, after one in r²SCAN+rVV10 (48 atoms): 4,817 s on 32 vCPUs (Intel Xeon).", "a crystal's single points in VASP, in r²SCAN+rVV10, r²SCAN, PBEsol and the LDA, with Bader's charges by critic2 (12 atoms): 180 s on 8 vCPUs (AMD EPYC).", "a crystal's HSE06 single point in VASP, after one in r²SCAN+rVV10 (12 atoms): 1,358 s on 32 vCPUs (AMD EPYC).", "a crystal's r²SCAN+rVV10 relaxation in VASP, with steps from PET-MAD, 2 runs (12 atoms): 330 to 446 s each on 8 vCPUs (Intel Xeon)."]}